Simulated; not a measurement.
{"formula": "Hg2Br3F", "space_group": "C2/m", "property": "effective masses", "method": {"name": "r²SCAN+rVV10 without spin–orbit coupling or phonons, as the bare bands' conductivity masses, averaged over each edge's carriers at 300 K", "program": "The DFT code and BoltzTraP2 26.3.1", "known_error": "In our tests against HSE06 with spin–orbit coupling, r²SCAN's mean masses were 8% off for the electrons of 12 semiconductors and 13% off for the holes of nine, which were mostly too light."}, "notes": ["A carrier's mass is the harmonic mean over directions.", "The distance to the next band is the least at one k-point, among the states within 0.1 eV of the edge.", "Spin–orbit coupling on its heavy atoms can change the masses markedly.", "Coordinates of k are in the reciprocal axes of the conventional cell.", "The remaining notes are on the crystal's structure and ground state.", "The gap of a halide in r²SCAN+rVV10 is typically 25 to 35% too narrow, by our tests."], "structure": {"cell": {"a": 15.659, "b": 4.231, "c": 12.72, "beta": 122.65}, "sites": [["Hg", "4i", 0.2142, 0, 0.3564], ["Hg", "4i", 0.2598, 0, 0.871], ["Br", "4i", 0.1186, 0, 0.9054], ["Br", "4i", 0.1286, 0, 0.4759], ["Br", "4i", 0.4011, 0, 0.8315], ["F", "4i", 0.292, 0, 0.2617]], "relaxed_in": "r²SCAN+rVV10", "starting_structure": "a calculated one from the Alexandria database"}, "values": {"electron_mass_mₑ": 0.42, "electron_masses_by_direction_mₑ": {"at 7° from a": 0.3, "across that direction": 0.52}, "electron_density_of_states_mass_mₑ": 0.42, "effective_density_of_conduction_states_at_300_K_per_cm3": 6.8e+18, "conduction_bottom_at": "Γ", "distance_to_the_next_conduction_band_eV": 0.72, "hole_mass_mₑ": 2.6, "hole_masses_by_direction_mₑ": {"at 12° from a": 1.7, "along b": 2.5, "at 12° from the normal to the ab plane": 5.9}, "hole_density_of_states_mass_mₑ": 4.2, "effective_density_of_valence_states_at_300_K_per_cm3": 2.2e+20, "valence_top_at": "near k = (1, 0.17, 0)", "distance_to_the_next_valence_band_eV": 0.01}, "ground_state": {"method": "r²SCAN+rVV10", "program": "dft", "energy_above_hull_meV_per_atom": 31, "magnetic_order": "none"}, "run_times": {"this_property": ["r²SCAN+rVV10 single point with band energies, 6 runs (12 atoms, 36 k-points): from 10 s (bands at 43 k-points) to 30 s (bands at 320 k-points) on 16 vCPUs (Intel Xeon), summing to 1.9 min.", "r²SCAN+rVV10 single point with band energies (12 atoms, 36 k-points, bands at 1 k-point): 6 s on 4 vCPUs (Intel Xeon).", "BoltzTraP2, band interpolation and Boltzmann transport (12 atoms, 7 bands, 679 irreducible k-points): 23 s on 4 vCPUs (AMD EPYC).", "Together these used 33 vCPU-minutes."]}}